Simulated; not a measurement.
{"series": "Ions by the loss of H from TiHₙ, in the gas", "what_changes": "the number of H ligands, n", "about": "These values are gathered from the members' own records, and the series may have further members that aren't given here. A pair of members is compared in the methods that have both. The methods disagree on it if two put it in opposite orders, each by more than any stated margin, and it's otherwise too close to tell if one is within that margin. Signs are counted likewise. A percentage is null where the mean size is within the margin. Agreement between methods doesn't show that they're right.", "quantities": [{"quantity": "the threshold at 0 K of dissociative attachment, with the electron on what is lost, in eV", "methods_and_checks": ["A threshold is the least energy that an electron has to bring for the parts at rest, with no barrier or resonance calculated, and a negative one means that the step gives out energy. Single points in PySCF, in a triple-zeta basis with diffuse functions (quadruple zeta for CCSD(T)), on ωB97X-D3(BJ) structures, with a shared spin–orbit shift and, unless the value is vertical, zero-point energy. A member may never have been made. Each ion has the lowest form that any start reached. Other isomers weren't searched for, and may lie lower. Thresholds of attachment aren't checked against measurements."], "members": [{"member": "e⁻ + TiH → Ti + H⁻", "note": "The methods disagree on the spin of Ti: the quintet is lower in r²SCAN-D4, by up to 0.37 eV. The relaxed Ti is taken as the triplet in every method.", "ωB97M-V": 1.51, "PBE0-D3(BJ)": 1.97, "r²SCAN-D4": 2.31, "B2GP-PLYP-D3(BJ)": 1.59, "CCSD(T)": 1.38}, {"member": "e⁻ + TiH2 → TiH + H⁻", "ωB97M-V": 1.99, "PBE0-D3(BJ)": 1.96, "r²SCAN-D4": 1.91, "B2GP-PLYP-D3(BJ)": 2.14, "CCSD(T)": 2.07}, {"member": "e⁻ + TiH3 → TiH2 + H⁻", "ωB97M-V": 1.76, "PBE0-D3(BJ)": 1.83, "r²SCAN-D4": 1.85, "B2GP-PLYP-D3(BJ)": 1.95, "CCSD(T)": 1.93}, {"member": "e⁻ + TiH4 → TiH3 + H⁻", "ωB97M-V": 1.49, "PBE0-D3(BJ)": 1.61, "r²SCAN-D4": 1.76, "B2GP-PLYP-D3(BJ)": 1.76, "CCSD(T)": 1.66}], "agreement": {"margin": 0.05, "all methods": {"on_each_member's_sign": {"agree": 4, "disagree": 0}, "on_each_pair's_order": {"agree": 3, "disagree": 3}}, "PBE0-D3(BJ) against ωB97M-V": {"on_each_member's_sign": {"agree": 4, "disagree": 0}, "on_each_pair's_order": {"agree": 3, "disagree": 1, "too_close_to_tell": 2}, "mean_difference": 0.155, "mean_absolute_difference_as_percent_of_the_mean_size": 10.1, "mean_absolute_difference_in_changes_between_members_as_percent_of_their_mean_size": 86.9}, "r²SCAN-D4 against ωB97M-V": {"on_each_member's_sign": {"agree": 4, "disagree": 0}, "on_each_pair's_order": {"agree": 3, "disagree": 2, "too_close_to_tell": 1}, "mean_difference": 0.27, "mean_absolute_difference_as_percent_of_the_mean_size": 18.4, "mean_absolute_difference_in_changes_between_members_as_percent_of_their_mean_size": 161.1}, "B2GP-PLYP-D3(BJ) against ωB97M-V": {"on_each_member's_sign": {"agree": 4, "disagree": 0}, "on_each_pair's_order": {"agree": 5, "disagree": 0, "too_close_to_tell": 1}, "mean_difference": 0.173, "mean_absolute_difference_as_percent_of_the_mean_size": 10.2, "mean_absolute_difference_in_changes_between_members_as_percent_of_their_mean_size": 34.9}, "CCSD(T) against ωB97M-V": {"on_each_member's_sign": {"agree": 4, "disagree": 0}, "on_each_pair's_order": {"agree": 5, "disagree": 0, "too_close_to_tell": 1}, "mean_difference": 0.0725, "mean_absolute_difference_as_percent_of_the_mean_size": 8.1, "mean_absolute_difference_in_changes_between_members_as_percent_of_their_mean_size": 56.6}}}, {"quantity": "the threshold at 0 K of dissociative ionisation, in eV", "methods_and_checks": ["A threshold is the least energy that an electron has to bring for the parts at rest, with no barrier or resonance calculated, and a negative one means that the step gives out energy. Single points in PySCF, in a triple-zeta basis with diffuse functions (quadruple zeta for CCSD(T)), on ωB97X-D3(BJ) structures, with a shared spin–orbit shift and, unless the value is vertical, zero-point energy. A member may never have been made. Each ion has the lowest form that any start reached. Other isomers weren't searched for, and may lie lower. The check that follows covers only the members that are marked as within it. On 16 measured thresholds of dissociative ionisation (of halomethanes, three hydrides and three carbonyls), ωB97M-V is off by a mean of 0.25 eV (2.1%), which passes the limit of 3% that was set beforehand, as do its trends."], "members": [{"member": "e⁻ + TiH → Ti⁺ + H + 2 e⁻", "ωB97M-V": 8.87, "PBE0-D3(BJ)": 8.97, "r²SCAN-D4": 9.1, "B2GP-PLYP-D3(BJ)": 8.92, "CCSD(T)": 9.19}, {"member": "e⁻ + TiH2 → TiH⁺ + H + 2 e⁻", "ωB97M-V": 9.25, "PBE0-D3(BJ)": 9.24, "r²SCAN-D4": 9.44, "B2GP-PLYP-D3(BJ)": 9.18, "CCSD(T)": 9.35}, {"member": "e⁻ + TiH3 → TiH2⁺ (rearranged) + H + 2 e⁻", "note": "TiH2⁺ has 1 new H–H contact at a bonding distance (0.77 Å). So this value isn't comparable with an intact ion's.", "ωB97M-V": 9.43, "PBE0-D3(BJ)": 9.26, "r²SCAN-D4": 9.43, "B2GP-PLYP-D3(BJ)": 9.28, "CCSD(T)": 9.76}, {"member": "e⁻ + TiH4 → TiH3⁺ (rearranged) + H + 2 e⁻", "note": "TiH3⁺ has 1 new H–H contact at a bonding distance (0.77 Å). So this value isn't comparable with an intact ion's.", "ωB97M-V": 9.32, "PBE0-D3(BJ)": 9.24, "r²SCAN-D4": 9.64, "B2GP-PLYP-D3(BJ)": 9.27, "CCSD(T)": 9.62}], "agreement": {"margin": 0.05, "all methods": {"on_each_member's_sign": {"agree": 4, "disagree": 0}, "on_each_pair's_order": {"agree": 3, "disagree": 1, "too_close_to_tell": 2}}, "PBE0-D3(BJ) against ωB97M-V": {"on_each_member's_sign": {"agree": 4, "disagree": 0}, "on_each_pair's_order": {"agree": 3, "disagree": 0, "too_close_to_tell": 3}, "mean_difference": -0.04, "mean_absolute_difference_as_percent_of_the_mean_size": 1.0, "mean_absolute_difference_in_changes_between_members_as_percent_of_their_mean_size": 50.3}, "r²SCAN-D4 against ωB97M-V": {"on_each_member's_sign": {"agree": 4, "disagree": 0}, "on_each_pair's_order": {"agree": 4, "disagree": 1, "too_close_to_tell": 1}, "mean_difference": 0.185, "mean_absolute_difference_as_percent_of_the_mean_size": 2.0, "mean_absolute_difference_in_changes_between_members_as_percent_of_their_mean_size": 57.1}, "B2GP-PLYP-D3(BJ) against ωB97M-V": {"on_each_member's_sign": {"agree": 4, "disagree": 0}, "on_each_pair's_order": {"agree": 5, "disagree": 0, "too_close_to_tell": 1}, "mean_difference": -0.055, "mean_absolute_difference_as_percent_of_the_mean_size": 0.9, "mean_absolute_difference_in_changes_between_members_as_percent_of_their_mean_size": 35.4}, "CCSD(T) against ωB97M-V": {"on_each_member's_sign": {"agree": 4, "disagree": 0}, "on_each_pair's_order": {"agree": 6, "disagree": 0}, "mean_difference": 0.262, "mean_absolute_difference_as_percent_of_the_mean_size": 2.8, "mean_absolute_difference_in_changes_between_members_as_percent_of_their_mean_size": 40.6}}}, {"quantity": "the threshold at 0 K of dissociative attachment, with the electron on what remains, in eV", "methods_and_checks": ["A threshold is the least energy that an electron has to bring for the parts at rest, with no barrier or resonance calculated, and a negative one means that the step gives out energy. Single points in PySCF, in a triple-zeta basis with diffuse functions (quadruple zeta for CCSD(T)), on ωB97X-D3(BJ) structures, with a shared spin–orbit shift and, unless the value is vertical, zero-point energy. A member may never have been made. Each ion has the lowest form that any start reached. Other isomers weren't searched for, and may lie lower. Thresholds of attachment aren't checked against measurements."], "members": [{"member": "e⁻ + TiH → Ti⁻ + H", "ωB97M-V": 2.21, "PBE0-D3(BJ)": 2.17, "r²SCAN-D4": 2.16, "B2GP-PLYP-D3(BJ)": 2.21, "CCSD(T)": 2.2}, {"member": "e⁻ + TiH2 → TiH⁻ + H", "ωB97M-V": 2.07, "PBE0-D3(BJ)": 1.98, "r²SCAN-D4": 2.05, "B2GP-PLYP-D3(BJ)": 2.02, "CCSD(T)": 1.96}, {"member": "e⁻ + TiH3 → TiH2⁻ + H", "note": "The doublet of TiH2⁻ lies too close to its quartet to be sure of its spin.", "ωB97M-V": 1.98, "PBE0-D3(BJ)": 1.75, "r²SCAN-D4": 1.85, "B2GP-PLYP-D3(BJ)": 1.96, "CCSD(T)": 2.05}, {"member": "e⁻ + TiH4 → TiH3⁻ + H", "ωB97M-V": 1.05, "PBE0-D3(BJ)": 1.01, "r²SCAN-D4": 1.29, "B2GP-PLYP-D3(BJ)": 1.18, "CCSD(T)": 1.27}], "agreement": {"margin": 0.05, "all methods": {"on_each_member's_sign": {"agree": 4, "disagree": 0}, "on_each_pair's_order": {"agree": 5, "disagree": 1}}, "PBE0-D3(BJ) against ωB97M-V": {"on_each_member's_sign": {"agree": 4, "disagree": 0}, "on_each_pair's_order": {"agree": 6, "disagree": 0}, "mean_difference": -0.1, "mean_absolute_difference_as_percent_of_the_mean_size": 5.5, "mean_absolute_difference_in_changes_between_members_as_percent_of_their_mean_size": 17.4}, "r²SCAN-D4 against ωB97M-V": {"on_each_member's_sign": {"agree": 4, "disagree": 0}, "on_each_pair's_order": {"agree": 6, "disagree": 0}, "mean_difference": 0.01, "mean_absolute_difference_as_percent_of_the_mean_size": 6.0, "mean_absolute_difference_in_changes_between_members_as_percent_of_their_mean_size": 31.9}, "B2GP-PLYP-D3(BJ) against ωB97M-V": {"on_each_member's_sign": {"agree": 4, "disagree": 0}, "on_each_pair's_order": {"agree": 6, "disagree": 0}, "mean_difference": 0.015, "mean_absolute_difference_as_percent_of_the_mean_size": 2.7, "mean_absolute_difference_in_changes_between_members_as_percent_of_their_mean_size": 15.7}, "CCSD(T) against ωB97M-V": {"on_each_member's_sign": {"agree": 4, "disagree": 0}, "on_each_pair's_order": {"agree": 5, "disagree": 1}, "mean_difference": 0.0425, "mean_absolute_difference_as_percent_of_the_mean_size": 5.6, "mean_absolute_difference_in_changes_between_members_as_percent_of_their_mean_size": 30.0}}}]}